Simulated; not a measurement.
{"series": "on bare W(110): M(C₅H₅)₂ dissociates at its bond to Cp", "what_changes": "the central atom M", "about": "These values are gathered from the members' own records, and the series may have further members that aren't given here. A pair of members is compared in the methods that have both. The methods disagree on it if two put it in opposite orders, each by more than any stated margin, and it's otherwise too close to tell if one is within that margin. Signs are counted likewise. A percentage is null where the mean size is within the margin. Agreement between methods doesn't show that they're right.", "quantities": [{"quantity": "the barrier from the lowest earlier minimum on the surface to the saddle, in eV", "methods_and_checks": ["Plane-wave PAW DFT on slabs in the DFT code, with no zero-point terms. A learned potential proposed the structures, r²SCAN+rVV10 converged them, and any other method is a single point on those. This sort of step missed our check against measurements. Against 10 barriers from the gas to the dissociation of H₂, CH₄ and NH₃ on elemental metals, derived from experiments, r²SCAN+rVV10 was off by 0.34 eV on average (55% of their mean size), and too low in 9. Of 24 differences over 0.3 eV between those cases, r²SCAN+rVV10 had the right sign in 24, and was off by 0.26 eV (35%) on average. Most of the references are for a rigid face, where ours relaxes. That of H₂ on Ru is on the way in from the gas, where ours is a later saddle. No precursor was checked. RPBE has no dispersion term, so can put a state that dispersion binds, as it does a large adsorbed molecule, far too high. The methods' agreement is therefore also counted without it."], "members": [{"member": "Co", "note": "Its own record lists a doubt. Its path starts with one bond already parted, for which no saddle was located. Its path starts with a bond already parted, so its barrier may be only a later part's.", "r²SCAN+rVV10": 0.69, "rev-vdW-DF2": 0.74, "RPBE": 0.33}, {"member": "Ru", "note": "Its own record lists a doubt. Its saddle is very loose, or another motion's.", "r²SCAN+rVV10": 0.93, "rev-vdW-DF2": 0.98, "RPBE": 1.13}], "agreement": {"margin": 0.03, "all methods but RPBE": {"on_each_member's_sign": {"agree": 2, "disagree": 0}, "on_each_pair's_order": {"agree": 1, "disagree": 0}}, "all methods": {"on_each_member's_sign": {"agree": 2, "disagree": 0}, "on_each_pair's_order": {"agree": 1, "disagree": 0}}, "rev-vdW-DF2 against r²SCAN+rVV10": {"on_each_member's_sign": {"agree": 2, "disagree": 0}, "on_each_pair's_order": {"agree": 1, "disagree": 0}, "mean_difference": 0.05, "mean_absolute_difference_as_percent_of_the_mean_size": 6.2, "mean_absolute_difference_in_changes_between_members_as_percent_of_their_mean_size": 0.0}, "RPBE against r²SCAN+rVV10": {"on_each_member's_sign": {"agree": 2, "disagree": 0}, "on_each_pair's_order": {"agree": 1, "disagree": 0}, "mean_difference": -0.08, "mean_absolute_difference_as_percent_of_the_mean_size": 34.6, "mean_absolute_difference_in_changes_between_members_as_percent_of_their_mean_size": 233.3}}}, {"quantity": "the largest rise on the whole way from the reactants to the products, any desorption included, in eV", "methods_and_checks": ["Plane-wave PAW DFT on slabs in the DFT code, with no zero-point terms. A learned potential proposed the structures, r²SCAN+rVV10 converged them, and any other method is a single point on those. This sort of step missed our check against measurements. Against 10 barriers from the gas to the dissociation of H₂, CH₄ and NH₃ on elemental metals, derived from experiments, r²SCAN+rVV10 was off by 0.34 eV on average (55% of their mean size), and too low in 9. Of 24 differences over 0.3 eV between those cases, r²SCAN+rVV10 had the right sign in 24, and was off by 0.26 eV (35%) on average. Most of the references are for a rigid face, where ours relaxes. That of H₂ on Ru is on the way in from the gas, where ours is a later saddle. No precursor was checked. RPBE has no dispersion term, so can put a state that dispersion binds, as it does a large adsorbed molecule, far too high. The methods' agreement is therefore also counted without it."], "members": [{"member": "Co", "note": "Its own record lists a doubt. Its path starts with one bond already parted, for which no saddle was located. Its path starts with a bond already parted, so its barrier may be only a later part's.", "r²SCAN+rVV10": 0.69, "rev-vdW-DF2": 0.74, "RPBE": 0.33}, {"member": "Ru", "note": "Its own record lists a doubt. Its saddle is very loose, or another motion's.", "r²SCAN+rVV10": 0.93, "rev-vdW-DF2": 0.98, "RPBE": 1.72}], "agreement": {"margin": 0.03, "all methods but RPBE": {"on_each_member's_sign": {"agree": 2, "disagree": 0}, "on_each_pair's_order": {"agree": 1, "disagree": 0}}, "all methods": {"on_each_member's_sign": {"agree": 2, "disagree": 0}, "on_each_pair's_order": {"agree": 1, "disagree": 0}}, "rev-vdW-DF2 against r²SCAN+rVV10": {"on_each_member's_sign": {"agree": 2, "disagree": 0}, "on_each_pair's_order": {"agree": 1, "disagree": 0}, "mean_difference": 0.05, "mean_absolute_difference_as_percent_of_the_mean_size": 6.2, "mean_absolute_difference_in_changes_between_members_as_percent_of_their_mean_size": 0.0}, "RPBE against r²SCAN+rVV10": {"on_each_member's_sign": {"agree": 2, "disagree": 0}, "on_each_pair's_order": {"agree": 1, "disagree": 0}, "mean_difference": 0.215, "mean_absolute_difference_as_percent_of_the_mean_size": 71.0, "mean_absolute_difference_in_changes_between_members_as_percent_of_their_mean_size": 479.2}}}, {"quantity": "the saddle's energy from the gas, in eV", "methods_and_checks": ["Plane-wave PAW DFT on slabs in the DFT code, with no zero-point terms. A learned potential proposed the structures, r²SCAN+rVV10 converged them, and any other method is a single point on those. This sort of step missed our check against measurements. Against 10 barriers from the gas to the dissociation of H₂, CH₄ and NH₃ on elemental metals, derived from experiments, r²SCAN+rVV10 was off by 0.34 eV on average (55% of their mean size), and too low in 9. Of 24 differences over 0.3 eV between those cases, r²SCAN+rVV10 had the right sign in 24, and was off by 0.26 eV (35%) on average. Most of the references are for a rigid face, where ours relaxes. That of H₂ on Ru is on the way in from the gas, where ours is a later saddle. No precursor was checked. RPBE has no dispersion term, so can put a state that dispersion binds, as it does a large adsorbed molecule, far too high. The methods' agreement is therefore also counted without it."], "members": [{"member": "Co", "note": "Its own record lists a doubt. Its path starts with one bond already parted, for which no saddle was located. Its path starts with a bond already parted, so its barrier may be only a later part's.", "r²SCAN+rVV10": -2.89, "rev-vdW-DF2": -2.68, "RPBE": -0.67}, {"member": "Ru", "note": "Its own record lists a doubt. Its saddle is very loose, or another motion's.", "r²SCAN+rVV10": -0.28, "rev-vdW-DF2": 0.07, "RPBE": 1.72}], "agreement": {"margin": 0.03, "all methods but RPBE": {"on_each_member's_sign": {"agree": 1, "disagree": 1}, "on_each_pair's_order": {"agree": 1, "disagree": 0}}, "all methods": {"on_each_member's_sign": {"agree": 1, "disagree": 1}, "on_each_pair's_order": {"agree": 1, "disagree": 0}}, "rev-vdW-DF2 against r²SCAN+rVV10": {"on_each_member's_sign": {"agree": 1, "disagree": 1}, "on_each_pair's_order": {"agree": 1, "disagree": 0}, "mean_difference": 0.28, "mean_absolute_difference_as_percent_of_the_mean_size": 17.7, "mean_absolute_difference_in_changes_between_members_as_percent_of_their_mean_size": 5.4}, "RPBE against r²SCAN+rVV10": {"on_each_member's_sign": {"agree": 1, "disagree": 1}, "on_each_pair's_order": {"agree": 1, "disagree": 0}, "mean_difference": 2.11, "mean_absolute_difference_as_percent_of_the_mean_size": 133.1, "mean_absolute_difference_in_changes_between_members_as_percent_of_their_mean_size": 8.4}}}, {"quantity": "the reaction energy, in eV", "methods_and_checks": ["Plane-wave PAW DFT on slabs in the DFT code, with no zero-point terms. A learned potential proposed the structures, r²SCAN+rVV10 converged them, and any other method is a single point on those. This sort of step missed our check against measurements. Against 10 barriers from the gas to the dissociation of H₂, CH₄ and NH₃ on elemental metals, derived from experiments, r²SCAN+rVV10 was off by 0.34 eV on average (55% of their mean size), and too low in 9. Of 24 differences over 0.3 eV between those cases, r²SCAN+rVV10 had the right sign in 24, and was off by 0.26 eV (35%) on average. Most of the references are for a rigid face, where ours relaxes. That of H₂ on Ru is on the way in from the gas, where ours is a later saddle. No precursor was checked. RPBE has no dispersion term, so can put a state that dispersion binds, as it does a large adsorbed molecule, far too high. The methods' agreement is therefore also counted without it."], "members": [{"member": "Co", "note": "Its own record lists a doubt. Its path starts with a bond already parted, so its barrier may be only a later part's.", "r²SCAN+rVV10": -5.55, "rev-vdW-DF2": -5.22, "RPBE": -3.06}, {"member": "Ru", "note": "Its own record lists a doubt.", "r²SCAN+rVV10": -5.02, "rev-vdW-DF2": -4.47, "RPBE": -2.42}], "agreement": {"margin": 0.03, "all methods but RPBE": {"on_each_member's_sign": {"agree": 2, "disagree": 0}, "on_each_pair's_order": {"agree": 1, "disagree": 0}}, "all methods": {"on_each_member's_sign": {"agree": 2, "disagree": 0}, "on_each_pair's_order": {"agree": 1, "disagree": 0}}, "rev-vdW-DF2 against r²SCAN+rVV10": {"on_each_member's_sign": {"agree": 2, "disagree": 0}, "on_each_pair's_order": {"agree": 1, "disagree": 0}, "mean_difference": 0.44, "mean_absolute_difference_as_percent_of_the_mean_size": 8.3, "mean_absolute_difference_in_changes_between_members_as_percent_of_their_mean_size": 41.5}, "RPBE against r²SCAN+rVV10": {"on_each_member's_sign": {"agree": 2, "disagree": 0}, "on_each_pair's_order": {"agree": 1, "disagree": 0}, "mean_difference": 2.54, "mean_absolute_difference_as_percent_of_the_mean_size": 48.2, "mean_absolute_difference_in_changes_between_members_as_percent_of_their_mean_size": 20.8}}}]}